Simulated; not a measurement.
{"formula": "Rb4PuO5", "space_group": "I4/m", "property": "effective masses", "method": {"name": "r²SCAN without spin–orbit coupling or phonons, as the bare bands' conductivity masses, averaged over each edge's carriers at 300 K", "program": "The DFT code and BoltzTraP2 26.3.1"}, "notes": ["A carrier's mass is the harmonic mean over directions.", "The distance to the next band is the least at one k-point, among the states within 0.1 eV of the edge.", "A density-of-states mass is that of one band with both spins which would hold as many carriers.", "The moments are held in their order, which a real crystal may have lost at 300 K. Another order, even of nearly the same energy, can halve or double a heavy mass.", "Values are capped at 50 mₑ. A heavier mass is only rough, and the interpolation's noise can make it far too light.", "The calculated cell is nearly 2 copies of a smaller one. That folds the bands, so the next band can be the same one, brought from another wavevector.", "In reality an actinide's 5f bands are much changed by spin–orbit coupling and by correlation, which are left out, so the figures for any edge that is made of them are only a rough guide.", "The remaining notes are on the crystal's structure and ground state.", "A partly filled 5f shell has several states in r²SCAN, and a calculation can end in one that is up to 0.1 eV per atom above the lowest, with another gap and another ranking of the magnetic orders.", "r²SCAN puts the filled 5f levels of plutonium too high and the empty ones too low, so the real gap may be much wider than r²SCAN's, as it was by 1.5 to 2 eV in our tests of three dioxides.", "r²SCAN can choose the wrong magnetic order, or give one to a crystal that really has none."], "caution": "Some of these results are doubtful; see the notes after them.", "structure": {"cell": {"a": 10.264, "c": 4.427}, "sites": [["Rb", "8h", 0.2459, 0.4012, 0], ["Pu", "2a", 0, 0, 0], ["O", "2b", 0, 0, 0.5], ["O", "8h", 0.0761, 0.1815, 0]], "relaxed_in": "r²SCAN", "starting_structure": "a guess, made by putting other elements into another crystal's structure, and relaxing or resizing it with learned potentials"}, "values": {"electron_mass_mₑ": 37, "electron_masses_by_direction_mₑ": {"in the ab plane": "over 50", "along c": 13}, "electron_density_of_states_mass_mₑ": 17, "effective_density_of_conduction_states_at_300_K_per_cm3": 1.8e+21, "distance_to_the_next_conduction_band_of_its_spin_eV": 0.0, "distance_to_the_conduction_bottom_of_the_other_spin_eV": 0.35, "hole_mass_mₑ": 47, "hole_masses_by_direction_mₑ": {"in the ab plane": "over 50", "along c": 17}, "hole_density_of_states_mass_mₑ": 16, "effective_density_of_valence_states_at_300_K_per_cm3": 1.6e+21, "distance_to_the_next_valence_band_of_its_spin_eV": 0.0, "distance_to_the_valence_top_of_the_other_spin_eV": 1.05}, "ground_state": {"method": "r²SCAN", "program": "dft", "energy_above_hull_meV_per_atom": 2, "magnetic_order": "ferromagnetic", "kind_of_order_is_decided_in_this_method": false}, "notes_on_the_results": {"notes": ["Electrons: 1000 mₑ in the ab plane and 12.8 along c, with a harmonic mean of 37.5. Their density-of-states mass, that of one band with both spins which would hold as many carriers as all their valleys do, is 17.1 mₑ. At the edge's own wavevector, the next band of its spin lies 0.01 eV higher. Among the states within 0.1 eV of the edge, that vertical distance falls to zero. The other spin's edge lies about 0.35 eV higher.", "Holes: 410 mₑ in the ab plane and 17.0 along c, with a harmonic mean of 47.0. Their density-of-states mass, that of one band with both spins which would hold as many carriers as all their valleys do, is 15.9 mₑ. At the edge's own wavevector, the next band of its spin lies 0.02 eV lower. Among the states within 0.1 eV of the edge, that vertical distance falls to zero. The other spin's edge lies about 1.05 eV lower.", "The gap of these bands, 1.07 eV, is well under HSE06's, 2.85, so their edges may be other states than the real ones, or have other shapes.", "The remaining notes are on the crystal's structure and ground state.", "The ground state's moments on plutonium are the spins alone, without the orbital moments that spin–orbit coupling brings. The real moments on plutonium, and their order, may be quite different, or they may vanish.", "The magnetic order is undecided, since an order that lay near or below parallel spins in rougher runs has no final run on this structure.", "A distortion to a lower symmetry shifts atoms by up to 0.01 Å, which is averaged out in the structure that is given.", "The bands are those of the cell of 20 atoms that gives the energy. It is made of copies or near copies of a smaller one, of 10 atoms, but a fresh r²SCAN run in that ended 2.4 meV per atom higher, with a gap of 0.67 eV on its own k-mesh. Such a difference can come from another state of the electrons, from a slight distortion that is lost, or from the k-mesh.", "A further r²SCAN start on the same structure and k-points, with the DFT code's light search for a lower state, ended at the same energy. That search tries few states, and is no full test of this one's stability, so there may be a lower one, with other bands.", "The r²SCAN runs with spin–orbit coupling give no gap here, since they weren't set up from these bands."], "on_the_method": {"known_error": "We have no test on magnets or on bands as narrow as its electrons' and holes', whose masses depend strongly on the functional, and whose real carriers often hop as small polarons."}}, "run_times": {"this_property": ["r²SCAN single point with band energies, 4 runs (20 atoms, 96 k-points, spin-polarised): from 1.8 min (bands at 68 k-points) to 14 min (bands at 320 k-points) on 16 vCPUs (Intel Xeon), summing to 26 min.", "BoltzTraP2, band interpolation and Boltzmann transport (20 atoms, 9 bands, 331 irreducible k-points): 6 s on 16 vCPUs (Intel Xeon).", "Together these used 6.8 vCPU-hours."]}}